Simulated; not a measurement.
{"molecule": "Be(OH)", "what": "The cross section and rate for the ionisation of hydroxoberyllium by electrons, with its polarisability, in the gas", "formula": "HBeO", "ligands": {"OH": "hydroxo"}, "about": "Each species is calculated as one molecule in vacuum, in its lowest form found. Molecules are chosen to fill series, and some have never been made.", "series": ["The ions of M(OH), in the gas", "The ions of BeX, in the gas"], "method": {"structure": "The lowest form found of the neutral, a doublet, from starts that the learned potential OrbMol-v2 proposed. It was relaxed in ωB97X-D3(BJ), in PySCF.", "cross_section": "The binary-encounter-Bethe (BEB) model of Kim and Rudd (Phys. Rev. A 50, 3954), a formula with no fitted constant, on the binding and kinetic energies of Hartree–Fock orbitals from PySCF 2.15.1. Those are in def2-TZVP. The level with the largest share (100%) of the orbital that ωB97X-D3(BJ)'s ion lacks is moved to ωB97M-V's vertical ionisation energy, as is any that lies above that, and the others keep Hartree–Fock's energies, which are often too deep. The rates depend strongly on those levels, so they're rougher than the peak. It's the total over all the ions that a collision gives, but leaves out excitation followed by autoionisation. Orbitals of like energies are listed together.", "on_G₀W₀'s_levels": "The same sum, on ωB97X-D3(BJ)'s orbitals in that basis, with their binding energies from PySCF's G₀W₀ (density-fitted, by analytic continuation), and with no level moved. Each estimates a band of the photoelectron spectrum, without spin–orbit coupling, though beyond about 20 eV a real band often breaks up into satellites. Levels that DFT puts deeper than 40 eV only keep DFT's energies, and are marked so. A level's make-up is Löwdin's, in the free atoms' orbitals. Each spin has levels of its own, which only roughly stand for the ion's multiplets.", "dipole_and_polarisability": "ωB97M-V without its VV10 term, in PySCF, with all electrons in x2c-TZVPPall and diffuse functions. The polarisability is the electronic part alone, from the dipole in small static fields."}, "checks_against_measurements": ["On 13 measured peak cross sections of main-group molecules (etchants, CO2 and halides of Si, Ga, Ge and Sn), BEB on Hartree–Fock's levels is off by a mean of 1.54 Å² (20.6%), and it misses the limits that were set beforehand (20% in values, 50% in their differences, and 85% of those with the right sign). Its mean signed error is -9.8%, and its largest is 3.71 Å². Its differences between related molecules are 38% off, and 10 of the 11 that are clearly not zero have the right sign. On those 13, BEB on G₀W₀'s levels is off by 22.7%, and misses the limits too. On 7 more (alcohols, oxides of nitrogen and C2H2), which are too few to judge, the two are off by 12.5% and 20.6%, or 16.1% and 19.5% with a rough value for SiMe4.", "The rates, and the cross sections away from the peak, aren't checked.", "On 240 measured photoelectron bands up to 20 eV, of 50 small closed-shell molecules with no metal (matched in order), G₀W₀ is off by a mean of 0.24 eV (1.6%) and at most 1.0 eV, which passes the limit of 3% that was set beforehand. On 58 measured first bands of closed shells, many with heavy atoms, G₀W₀ is off by a mean of 0.15 eV (1.3%) and at most 0.5 eV, which passes the limit of 3% that was set beforehand. Radicals' aren't checked.", "On 16 measured polarisabilities (of hydrides, halides, three metallocenes and OsO4), ωB97M-V is off by a mean of 0.31 Å³ (3.6%), which passes the limit of 6% that was set beforehand, as do its trends. It had no case like this one, so this counts as unchecked."], "vertical_ionisation_energy_eV": {"ωB97M-V": 8.23, "PBE0-D3(BJ)": 8.52, "r²SCAN-D4": 8.48, "B2GP-PLYP-D3(BJ)": 8.41, "CCSD(T)": 8.38}, "Hartree–Fock_orbitals_[binding_eV,kinetic_eV,electrons]": [[8.6, 14.1, 1, "moved to the ionisation energy"], [13.6, 55.8, 2], [14.2, 57.5, 2], [19.1, 52.9, 2], [35.6, 73.5, 2], [127.7, 184.0, 2], [558.9, 794.4, 2]], "BEB_cross_section_Å²": {"10 eV": 0.294, "12 eV": 0.6, "15 eV": 1.04, "20 eV": 1.84, "30 eV": 2.91, "50 eV": 3.68, "70 eV": 3.82, "100 eV": 3.69, "200 eV": 2.95, "500 eV": 1.76, "1000 eV": 1.08}, "its_peak": {"eV": 70, "Å²": 3.82}, "BEB_rate_coefficient_for_Maxwellian_electrons_m³_per_s": {"kT = 2 eV": {"value": 3e-16, "with_the_methods'_highest_and_lowest_ionisation_energies": [2.5e-16, 3e-16]}, "kT = 3 eV": {"value": 1.7e-15, "with_the_methods'_highest_and_lowest_ionisation_energies": [1.5e-15, 1.7e-15]}, "kT = 5 eV": {"value": 7.8e-15, "with_the_methods'_highest_and_lowest_ionisation_energies": [7.2e-15, 7.8e-15]}, "kT = 10 eV": {"value": 3.2e-14, "with_the_methods'_highest_and_lowest_ionisation_energies": [3e-14, 3.2e-14]}}, "on_G₀W₀'s_levels": {"G₀W₀_levels_[binding_eV,kinetic_eV,electrons,make-up]": [[8.4, 15.2, 1, "80% Be 2s"], [12.6, 56.3, 2, "98% O 2p"], [13.0, 58.2, 2, "94% O 2p"], [18.1, 54.3, 2, "78% O 2p"], [30.9, 74.3, 2, "78% O 2s"], [113.0, 183.7, 2, "99% Be 1s", "DFT's"], [522.6, 793.8, 2, "100% O 1s", "DFT's"]], "BEB_cross_section_Å²": {"10 eV": 0.246, "12 eV": 0.534, "15 eV": 1.1, "20 eV": 1.98, "30 eV": 3.11, "50 eV": 3.97, "70 eV": 4.12, "100 eV": 3.98, "200 eV": 3.17, "500 eV": 1.89, "1000 eV": 1.16}, "its_peak": {"eV": 70, "Å²": 4.12}, "BEB_rate_coefficient_for_Maxwellian_electrons_m³_per_s": {"kT = 2 eV": 2.8e-16, "kT = 3 eV": 1.6e-15, "kT = 5 eV": 8.1e-15, "kT = 10 eV": 3.4e-14}, "agreement": "Its first level, at 8.39 eV, is 2% above ωB97M-V's vertical ionisation energy. Its peak is 8% above that on Hartree–Fock's levels, and its rate at kT = 3 eV is 2% below theirs."}, "in_ωB97M-V": {"dipole_moment_D": 1.1, "mean_polarisability_Å³": 5.12}, "atoms_in_ωB97X-D3(BJ)_Å": "Be 0.000 0.000 0.000; O -0.460 0.763 -1.095; H -0.095 1.436 -1.661", "run_times": ["ωB97X-D3(BJ) relaxations of a neutral species, with its vibrations, and its single points in four functionals and with spin–orbit coupling, and its ions at that structure, its Hartree–Fock orbitals and its dipole in small fields, in PySCF (3 atoms): 47 s on 4 vCPUs (AMD EPYC).", "ωB97X-D3(BJ) single points of a neutral and its cation, with the neutral's Hartree–Fock orbitals and G0W0 levels, in PySCF (3 atoms): 7 s on 4 vCPUs (AMD EPYC)."]}